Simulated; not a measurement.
{"formula": "CaYGa2", "space_group": "P4/mmm", "property": "plasma frequency and Fermi velocity", "method": {"name": "r²SCAN", "program": "The DFT code and BoltzTraP2 26.3.1", "known_error": "In our tests on 28 metals, its plasma frequencies missed the measured ones by 13% in the median and were mostly too high, most of all in the magnets Fe and FeSn, at 1.7 and 2.6 times the measured."}, "notes": ["BoltzTraP2 interpolated the bands from 216 irreducible k-points. The sums over the Fermi surface are at 300 K, without spin–orbit coupling. The plasma frequency is Drude's, unscreened. All electrons are taken to have one mean free path λ, which isn't calculated. Correlations that make electrons heavier are left out."], "values": {"plasma_frequency_eV": 4.99, "rms_fermi_velocity_1e5_m_per_s": 6.83, "resistivity_times_mean_free_path_1e-16_ohm_m2": 15.1, "lowest_plasma_frequency_eV": 4.79, "highest_plasma_frequency_eV": 5.36, "resistivity_times_mean_free_path_along_best_axis_1e-16_ohm_m2": 12.6, "resistivity_times_mean_free_path_along_worst_axis_1e-16_ohm_m2": 16.7}, "structure": {"cell": {"a": 3.592, "c": 7.267}, "sites": [["Ca", "1a", 0, 0, 0], ["Y", "1b", 0, 0, 0.5], ["Ga", "2h", 0.5, 0.5, 0.2579]], "relaxed_in": "r²SCAN", "starting_structure": "a calculated one from the Alexandria database"}, "ground_state": {"method": "r²SCAN", "program": "dft", "energy_above_hull_meV_per_atom": 84, "magnetic_order": "none"}, "notes_on_the_results": {"notes": ["The plasma frequency is 4.79 eV in the ab plane and 5.36 along c, with a root mean square of 4.99. On their own k-mesh, these sums have 0.48 states per eV and atom at the Fermi level.", "The resistivity times λ is 16.7 × 10⁻¹⁶ Ω m² in the ab plane and 12.6 along c, with a harmonic mean of 15.1."]}, "run_times": {"this_property": ["r²SCAN single point with band energies, 3 runs (4 atoms, 486 k-points): from 9 s (bands at 90 k-points) to 15 s (bands at 320 k-points) on 4 vCPUs (Intel Xeon), summing to 34 s.", "BoltzTraP2, band interpolation and Boltzmann transport, 2 runs (4 atoms, 5 bands): 9 s (90 irreducible k-points) and 10 s (216 irreducible k-points) on 4 vCPUs (AMD EPYC).", "Together these used 3.5 vCPU-minutes."]}}